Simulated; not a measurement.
{"formula": "KCo2Se2", "space_group": "I4/mmm", "property": "lattice thermal conductivity", "of": {"temperature_K": 600}, "method": {"name": "the phonons' Boltzmann equation with three-phonon, four-phonon and isotope scattering but none by spins, and wave-like tunnelling between branches, on forces from r²SCAN", "program": "The DFT code, phono3py 4.13 and FourPhonon 1.3, with our own scripts for the force constants", "known_error": "Our test against measurement left out runs that failed such a check."}, "notes": ["The crystal is taken as perfectly ordered, and any mixing of its elements on one kind of site, as in a solid solution, would usually lower the conductivity, and greatly if their masses differ widely.", "Wavevectors q are in the reciprocal axes of the conventional cell.", "The remaining notes are on the crystal's structure and ground state.", "r²SCAN's large moments can open a gap in a chalcogenide or pnictide of Fe, Co or Ni that is really a metal, as FeSe is, though a real gap may also be over twice as wide.", "r²SCAN can choose the wrong magnetic order, or give one to a crystal that really has none.", "r²SCAN puts the magnetic metals Cr, Fe and Co too low in energy beside many of their compounds, so this crystal's energy above the hull may be too high."], "caution": "Some of these results are doubtful; see the notes after them.", "structure": {"cell": {"a": 3.817, "c": 14.336}, "sites": [["K", "2a", 0, 0, 0], ["Co", "4d", 0, 0.5, 0.25], ["Se", "4e", 0, 0, 0.3561]], "relaxed_in": "r²SCAN", "starting_structure": "a calculated one from the Materials Project"}, "values": {"conductivity_W_per_m_K": null}, "ground_state": {"method": "r²SCAN", "program": "dft", "energy_above_hull_meV_per_atom": 45, "magnetic_order": "antiferromagnetic", "kind_of_order_is_decided_in_this_method": false}, "notes_on_the_results": {"notes": ["Those differ slightly, which adds to the error of any difference between the runs, and can by itself fail a check.", "The conductivity isn't settled, since the fitted force constants miss the harmonic forces by 16.6%, where the limit is 15%. That is a failure of the fit, which in a magnet or a metal can come of the electrons changing their state as the atoms move.", "The fitted force constants miss the cubic forces by 52.0%, where the limit is 25%. That is a failure of the fit, which in a magnet or a metal can come of the electrons changing their state as the atoms move. In displacements as large as thermal motion's at 600 K the cubic forces are 45.0% of the harmonic ones, and we trust force constants of the lattice at rest only up to 30%. Its phonons' widths are on average 7.0% of their frequencies. The solution itself came to 0.81 W/(m K), as a mean over directions. That and the figures below may be far off, and count as no values. In our tests, crystals that were too anharmonic mostly came out at 0.4 to 0.9 times their measured conductivities, but CuI at 4 times. The force constants were fitted to the forces in 30 randomly displaced supercells, without the long-range forces of Born charges, which couldn't be calculated.", "By direction, the solution came to 1.02 W/(m K) in the plane of a and b, and 0.39 along c.", "The forces are those of the antiferromagnetic state that was calculated, at 0 K. Its spins then have less symmetry than the crystal, so the fit averages the force constants over their domains, and misses the harmonic forces by 16.6%. Heat that the spins carry is left out, and so is their scattering of phonons. That scattering would lower the lattice's part, above all where the spins are disordered. In our test at 300 K, MnF₂, MnO and MnTe, and NiO and Fe₂O₃ with a U, came out at 0.7 to 1.4 times their measured conductivities, but Cr₂O₃ at 3.4 times.", "The heat capacity is 1.96 MJ/(m³ K). In displacements as large as classical thermal motion's, the cubic forces are 45% of the harmonic ones. The strongest bonds set that figure, which says little of a loosely held atom. Over all the modes, most of which carry little heat, the phonons' widths are on average 7.0% of their frequencies, and would be 4.5% without four-phonon scattering. Four-phonon collisions make 23% of the scattering of those that carry the heat.", "Half of the heat is carried by phonons below 57 cm⁻¹, and nine tenths below 133, in a spectrum that reaches 242. Half is carried by free paths of over 2.9 nm, in modes that hold 3.0% of the heat capacity. Half is carried by phonons that are faster than 1.8 km/s, and half by those that live longer than 1.6 ps. These medians follow whichever modes still carry the heat, so more scattering can raise them. Those figures are of the mean over directions. In the worst one, half of the heat is carried by modes that hold 0.45% of the heat capacity, and the carriers' velocities have a median component that way of 1.3 km/s, and their lifetimes a median of 2.6 ps. In the best, those are 2.2%, 1.4 km/s and 1.5 ps.", "By frequency, in steps of 20 cm⁻¹ from zero, the shares of the heat are 7, 23, 24, 17, 10, 7, 4, 2 and 3%, with 4% above 180. By branch, counted from the lowest at each wavevector, the first 6 carry 18, 25, 29, 6, 4 and 4%, and the other 9 together 15%.", "These are the 8 modes with the largest shares of the heat on this mesh of 2,890 wavevectors, each with its number of equivalent wavevectors, its frequency, speed and lifetime, and their joint share: branch 3 at q = (1/17, 0, 0), ×4, 23 cm⁻¹, 4.4 km/s, 12 ps, 3.6%; branch 3 at q = (1/17, 0, 1/5), ×8, 26 cm⁻¹, 4.0 km/s, 7.2 ps, 2.9%; branch 2 at q = (1/17, 1/17, 0), ×4, 22 cm⁻¹, 2.8 km/s, 18 ps, 1.9%; branch 2 at q = (1/17, 1/17, 1/5), ×8, 23 cm⁻¹, 2.7 km/s, 10.0 ps, 1.6%; branch 3 at q = (2/17, 1/17, 1/5), ×16, 47 cm⁻¹, 3.7 km/s, 2.8 ps, 1.5%; branch 3 at q = (0, 0, 1/5), ×2, 17 cm⁻¹, 3.7 km/s, 16 ps, 1.4%; branch 2 at q = (1/17, 0, 1/5), ×8, 18 cm⁻¹, 2.5 km/s, 8.8 ps, 1.4%; branch 3 at q = (2/17, 0, 1/5), ×8, 46 cm⁻¹, 3.9 km/s, 4.2 ps, 1.2%. The modes nearest Γ also stand for the longer waves that the mesh misses, so their shares, and those of the lowest frequencies, depend on the mesh. The four-phonon rates are sampled at random, so the lifetime and share of a mode that is scattered mostly that way can be far off.", "It would be 32% higher without four-phonon scattering, the same with one isotope of each element, and the same by relaxation times, which treat every collision as resisting the flow. Tunnelling between modes gives 16% of it, or 0.13 W/(m K), which is left out of the shares of the heat above. Our own correction for the longest sound waves, which phono3py's mesh samples poorly, gives 6% of the conductivity. In grains of 100 nm, whose walls scatter every phonon, it is 0.76 W/(m K), or 94% as much. That includes 0.13 W/(m K) of tunnelling, which was calculated again with the walls' scattering added to the modes' widths. Of the heat in those grains, tunnelling aside, half is carried below 60 cm⁻¹ and nine tenths below 141, and the lowest three branches carry 70%. With tunnelling, the conductivity within such a grain is 0.95 W/(m K) along a, 0.95 along b and 0.36 along c. Tunnelling isn't calculated again for the mean values without four-phonon scattering and with one isotope of each element, but is held at 0.13 W/(m K).", "By the fitted force constants, the lowest optical mode at Γ is 87 cm⁻¹, moving the atoms mostly perpendicular to c, with 58% of its kinetic energy on Se and 42% on Co; and the lowest mode of the waves that double the cell, at the zone-boundary point q = (0, 0, 1), is 32 cm⁻¹, moving the atoms mostly perpendicular to c, with 53% of its kinetic energy on Se and 47% on Co. Under 40 cm⁻¹ the fit can be off by tens of cm⁻¹, and can hide a weak instability. A mode can be low because its atoms are heavy, so these shares needn't show which atom is held most loosely.", "At 600 K its phonons are strongly damped. Heat then also shifts their frequencies, which is left out, and can change the value by a third or more.", "A separate calculation of its harmonic spectrum, by frozen waves, found no imaginary mode at its own wavevectors.", "The remaining notes are on the crystal's structure and ground state.", "In its magnetic order, a distortion strains the crystal by up to 0.4% and shifts atoms by up to 0.09 Å, which is averaged out in the structure that is given."]}, "run_times": {"this_property": ["Drawing of randomly displaced supercells: 1 s on 4 vCPUs (AMD EPYC).", "r²SCAN single point, 34 runs (spin-polarised): from 2.7 min (60 atoms, 12 k-points) to 37 min (100 atoms, 32 k-points) on 16 vCPUs, summing to 6.3 h.", "PBEsol+U single point (20 atoms, 45 k-points, spin-polarised): 44 s on 4 vCPUs (AMD EPYC).", "PBEsol+U search for the lowest filling of the orbitals, 3 runs (20 atoms, 9 k-points, spin-polarised, light settings): 74 s to 12 min each on 4 vCPUs (AMD EPYC), summing to 18 min.", "PBEsol+U single point, 5 runs (20 atoms, spin-polarised): from 27 s (24 k-points, light settings) to 2.0 min (45 k-points) on 4 vCPUs (AMD EPYC), summing to 6.2 min.", "PBEsol+U single point (20 atoms, 192 k-points, spin-polarised): 2.2 min on 16 vCPUs (Intel Xeon).", "PBEsol+U relaxation, 4 runs (20 atoms, spin-polarised): from 72 s (108 k-points, 2 steps) to 1.9 min (48 k-points, 10 steps) on 16 vCPUs (AMD EPYC), summing to 6.1 min.", "PBEsol+U single point with band energies, 2 runs (20 atoms, 108 k-points, spin-polarised): 56 s (bands at 15 k-points) and 96 s (bands at 104 k-points) on 16 vCPUs (AMD EPYC).", "PBEsol+U DFPT permittivity and Born charges with their ground state (20 atoms, 108 k-points, 432-point k-mesh for the field's response in a reduced basis, spin-polarised): 29 min on 32 vCPUs (Intel Xeon).", "phono3py and FourPhonon, phonon Boltzmann transport with three-phonon scattering and randomly sampled four-phonon processes, after a fit of force constants to given forces (5 atoms, 2,890 three-phonon q-points): 3.4 min on 16 vCPUs (AMD EPYC).", "Together these used 122 vCPU-hours."]}}